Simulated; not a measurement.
{"formula": "FeSc7Cl12", "space_group": "R-3", "property": "relaxed structure and formation energy", "method": {"name": "r²SCAN", "program": "dft", "known_error": "On oxides and halides in our tests, it missed measured formation enthalpies by 0.07 eV per atom and volumes by 1% on average. Its competing phases and elements may have used any of our builds. Put on one zero, their energies agreed within 0.13 meV per atom in nine of ten, but about one magnetic run in fifty ended in another state."}, "notes": ["A learned potential took the relaxation's first steps, and DFT finished it. No distortion of lower symmetry was looked for, except any that an order of spins or orbitals brings, so the crystal may be unstable against one.", "The hull is built from a list of measured and predicted phases of these elements, in the same method. Most of those were relaxed by a learned potential and then loosely by DFT, which in a few left the potential's cell as it was.", "In our tests the cohesive energies of 22 transition metals missed by 0.4 eV per atom on average, and a compound carries its elements' errors in proportion.", "A label such as Sc1 counts that element's sites, in the structure's order.", "Our list of phases has no other structure of this formula, so none was compared.", "Its gap is called direct or indirect in the zone of the magnetic cell, which is twice as large as the crystal's primitive cell and folds its bands.", "r²SCAN can choose the wrong magnetic order, or give one to a crystal that really has none."], "caution": "Some of these results are doubtful; see the notes after them.", "values": {"formation_energy_eV_per_atom": -2.03, "energy_above_hull_meV_per_atom": 0, "cohesive_energy_eV_per_atom": 4.45, "band_gap_eV": 0.12, "gap_is_direct": false, "least_direct_gap_eV": 0.19, "density_g_per_cm3": 2.82, "volume_Å3_per_atom": 23.45, "magnetic_order": "antiferromagnetic", "kind_of_order_is_decided_in_this_method": true, "net_moment_μB_per_formula_unit": 0.0, "dimensions_of_bonding": 3, "is_polar": false, "nearest_neighbours_Å": {"Fe–Sc": 2.38, "Sc–Cl": 2.51}, "neighbours": {"Fe": "6 Sc at 2.38 Å [octahedron]", "Sc1": "6 Cl at 2.51 Å [ScCl₆ octahedron]", "Sc2": "1 Fe at 2.38 Å, 5 Cl at 2.57 to 2.77 Å and 2 Sc at 3.29 Å", "Cl1": "3 Sc (1 at 2.57, 1 at 2.62 and 1 at 2.77 Å)", "Cl2": "3 Sc (1 at 2.51, 1 at 2.66 and 1 at 2.70 Å)"}, "lowest_mixture_of_other_formulas": [{"formula": "FeSc4Cl5", "space_group": "P4_2/nnm", "share_of_atoms": 0.5, "formation_energy_eV_per_atom": -1.745, "structure_is_from": "the Materials Project"}, {"formula": "ScCl3", "space_group": "R-3", "share_of_atoms": 0.333, "formation_energy_eV_per_atom": -2.446, "structure_is_from": "the Materials Project"}, {"formula": "Sc2Cl3", "space_group": "Pbam", "share_of_atoms": 0.167, "formation_energy_eV_per_atom": -2.037, "structure_is_from": "our own calculations"}], "energy_above_that_mixture_meV_per_atom": -3}, "structure": {"cell": {"a": 13.297, "c": 9.189}, "sites": [["Fe", "3a", 0, 0, 0], ["Sc", "3b", 0, 0, 0.5], ["Sc", "18f", 0.0437, 0.1664, 0.8572], ["Cl", "18f", 0.0213, 0.5851, 0.6573], ["Cl", "18f", 0.0468, 0.1693, 0.3363]], "relaxed_in": "r²SCAN", "before_relaxation": {"source": "a guess, made by putting other elements into another crystal's structure, and relaxing or resizing it with learned potentials", "space_group": "R-3", "cell": {"a": 13.403, "c": 9.302}, "sites": [["Fe", "3a", 0, 0, 0], ["Sc", "3b", 0, 0, 0.5], ["Sc", "18f", 0.0436, 0.1653, 0.8563], ["Cl", "18f", 0.0231, 0.5854, 0.6561], ["Cl", "18f", 0.0467, 0.1674, 0.3389]]}}, "notes_on_the_results": {"notes": ["Through its 6 Cl, Sc1 shares edges with 6 Sc. Through its 5 Cl, Sc2 shares edges with 2 Sc, and corners with 6 Sc (Sc–Cl–Sc 79 to 175°). That count leaves out Fe.", "The formation energy is relative to ferromagnetic bcc Fe, hcp Sc (ferromagnetic in r²SCAN, unlike the real metal; the moments lower that metal by about 40 meV per Sc atom) and Cl₂ molecules.", "The relaxed crystal is itself among the listed phases, one built by analogy with a form of CoSc₇Cl₁₂.", "Without a U, the gap in r²SCAN of a compound with moments on an open d shell can be several times too narrow."]}, "run_times": {"relaxation_and_ground_state": ["The learned potential PET-OMat, first guess at the structure, which DFT may not use (20 atoms): 8 s on 4 vCPUs (AMD EPYC).", "r²SCAN single point, 3 runs (20 atoms): from 19 s (54 k-points, light settings) to 28 s (3×3×3 k-mesh, spin-polarised) on 4 vCPUs (Intel Xeon), summing to 72 s.", "r²SCAN single point, 12 runs (spin-polarised): from 8 s (20 atoms, 3×3×3 k-mesh, light settings) to 3.4 min (40 atoms, 32 k-points, light settings) on 16 vCPUs, summing to 11 min.", "r²SCAN relaxation (20 atoms, 100 k-points, spin-polarised, 5 steps): 19 s on 16 vCPUs (AMD EPYC).", "r²SCAN single point (20 atoms, 54 k-points, spin-polarised, light settings): 2.2 min on 16 vCPUs (Intel Xeon).", "r²SCAN single point with band energies, 2 runs (40 atoms, 108 k-points, spin-polarised): 4.0 min (bands at 61 k-points) and 8.6 min (bands at 87 k-points) on 16 vCPUs (Intel Xeon).", "Together these used 7.1 vCPU-hours."]}}